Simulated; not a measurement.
{"formula": "Cs2ReI2Cl4", "space_group": "I4/mmm", "property": "refractive index and optical absorption", "method": {"name": "r²SCAN+rVV10 by independent particles, moved to HSE06's gap, without excitons, local fields, phonons or spin–orbit coupling", "program": "dft", "known_error": "We have no test on magnets, and in our tests on 54 other crystals with direct gaps over 1.2 eV, it missed the refractive index measured below the gap by 3% on average."}, "notes": ["In a magnet one shift for all transitions is crude, and those within an ion's own shell, which colour many such crystals, are missing. If p, d or f levels of Re and I form a band edge, spin–orbit coupling mixes them, which can brighten a weak or forbidden transition, though not one that parity forbids.", "Spin–orbit coupling, which is left out, may change the gap and this spectrum.", "The onsets share the error of HSE06's gap. In our one test on a magnet of a 4d or 5d metal HSE06's gap was about 2 eV wider than the measured one, and in 44 magnetic insulators of 3d metals it missed by 0.7 eV on average.", "The remaining notes are on the crystal's structure and ground state.", "Without a U, the gap in r²SCAN+rVV10 of a compound with moments on an open d shell can be several times too narrow.", "With spin–orbit coupling a gap in r²SCAN+rVV10 is usually too narrow, so it needn't be nearer the real one than the gap without.", "The magnetic orders were compared without spin–orbit coupling, which is strong on Re, and can change which is lowest.", "r²SCAN+rVV10 can choose the wrong magnetic order, or give one to a crystal that really has none."], "structure": {"cell": {"a": 7.815, "c": 9.826}, "sites": [["Cs", "4d", 0, 0.5, 0.25], ["Re", "2a", 0, 0, 0], ["I", "4e", 0, 0, 0.2785], ["Cl", "8h", 0.2142, 0.2142, 0]], "relaxed_in": "r²SCAN+rVV10", "starting_structure": "a calculated one from the Alexandria database"}, "values": {"refractive_index_at_long_wavelengths": 1.99, "electronic_permittivity": 3.95, "refractive_index_at_589_nm": 2.09, "refractive_index_at_589_nm_by_polarisation": {"across c": 2.0, "along c": 2.26}, "birefringence_at_long_wavelengths": 0.182, "birefringence_at_589_nm": 0.251, "abbe_number": 9.2, "onset_of_direct_absorption_at_1_per_μm_eV": 2.92, "onset_above_band_gap_eV": 0.11, "onset_of_direct_absorption_at_10_per_μm_eV": 2.96, "direct_absorption_at_589_nm_per_μm": 0, "efficiency_of_an_ideal_solar_cell_0.5_μm_thick_by_direct_absorption_percent": 4.9}, "ground_state": {"method": "r²SCAN+rVV10", "program": "dft", "energy_above_hull_meV_per_atom": 15, "magnetic_order": "antiferromagnetic"}, "notes_on_the_results": {"notes": ["Every transition is moved up by 0.94 eV, which makes the least direct gap 2.90 eV, as in HSE06. The band gap in HSE06 is 2.81 eV, and without phonons nothing is absorbed between the two.", "The transition across r²SCAN+rVV10's least direct gap is weak: its Kane energy 2|p|²/m is 0.03 eV, as a mean over polarisations (0.04 across c and 0.00 along c). That is summed over the 2 transitions within about 0.03 eV of the lowest. The first transition at that point whose mean Kane energy is 1 eV or more lies 2.10 eV higher. But absorption is strong just above that gap, so the transition across the least direct gap doesn't describe the edge.", "The polarisations' onsets lie close together: their spread, from where one reaches 1 per μm to where all do, is 0.01 eV.", "Up to 10 eV, the mean ε₂, smoothed by 0.1 eV, has peaks of 1.9 at 3.0 eV, 3.1 at 3.7 eV, 5.1 at 5.1 eV and 5.1 at 8.5 eV.", "Sunlight (AM1.5G) offers 3.0 mA/cm² above the band gap of 2.81 eV, of which a film 500 nm thick on a mirror, with no reflection at its front, absorbs 2.1 by direct transitions. With only the radiative loss of a perfect absorber with that gap, a film's efficiency would be 4.9%."]}, "run_times": {"this_property": ["HSE06 single point with band energies (18 atoms, 3×3×3 k-mesh, bands at 5 k-points, spin-polarised): 2.0 min on 16 vCPUs (Intel Xeon).", "r²SCAN+rVV10 single point with independent-particle optics (18 atoms, 64 k-points, 208 bands, k·p interpolation between the k-points, spin-polarised): 38 s on 16 vCPUs (AMD EPYC).", "r²SCAN+rVV10 single point with independent-particle optics (18 atoms, 64 k-points, 1 k-point for the optics, 46 empty bands, spin-polarised): 44 s on 16 vCPUs (Intel Xeon).", "Together these used 54 vCPU-minutes."]}}